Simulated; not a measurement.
{"formula": "YBiO2I2", "space_group": "P4mm", "property": "band gap", "method": {"name": "HSE06, without phonons or spin–orbit coupling, but for the values that name the coupling", "program": "dft", "known_error": "In our tests on 56 compounds of Tl, Pb or Bi, HSE06 without spin–orbit coupling missed the measured gap by 0.5 eV on average, and was usually too wide."}, "notes": ["The change that spin–orbit coupling makes to the gap is from HSE06 made self-consistent with it.", "In our tests on 16 gaps under 4 eV, HSE06 with the coupling was 0.2 eV narrower than measured on average, and it can be 1 eV narrower in an ionic crystal."], "values": {"band_gap_eV": 2.65, "gap_type": "indirect", "valence_top_at": "R", "conduction_bottom_at": "Z", "least_direct_gap_eV": 3.12, "least_direct_gap_at": "Z", "band_gap_with_spin_orbit_eV": 2.11, "least_direct_gap_with_spin_orbit_eV": 2.32}, "structure": {"cell": {"a": 3.955, "c": 9.221}, "sites": [["Y", "1a", 0, 0, 0], ["Bi", "1b", 0.5, 0.5, 0.25], ["O", "2c", 0.5, 0, 0.1173], ["I", "1a", 0, 0, 0.4543], ["I", "1b", 0.5, 0.5, 0.7989]], "relaxed_in": "r²SCAN+rVV10", "starting_structure": "a calculated one from the Open Quantum Materials Database"}, "ground_state": {"method": "r²SCAN+rVV10", "program": "dft", "energy_above_hull_meV_per_atom": 20, "band_gap_eV": 2.22, "band_gap_with_spin_orbit_eV": 1.7, "magnetic_order": "none"}, "run_times": {"this_property": ["HSE06 single point (6 atoms, 64 k-points): 21 s on 16 vCPUs (Intel Xeon).", "HSE06 single point with band energies (6 atoms, 36 k-points, bands at 3 k-points): 16 s on 16 vCPUs (Intel Xeon).", "HSE06+SOC single point with band energies (6 atoms, 36 k-points, bands at 3 k-points): 69 s on 16 vCPUs (Intel Xeon).", "Together these used 28 vCPU-minutes."]}}